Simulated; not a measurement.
{"formula": "Na2TbYSe4", "space_group": "P2/m", "property": "Bader charges", "method": {"name": "r²SCAN+rVV10, with Bader's analysis of the density", "program": "our DFT code", "known_error": "In our tests on ten compounds of lanthanides with 4f in the core, our DFT code's charge on the lanthanide was 0.03 to 0.08 e higher than VASP's, and no other element's differed by more."}, "notes": ["A Bader charge is not an oxidation state: in a salt it's usually smaller, and in an alloy it also counts how the atoms share the space.", "Our own script averages the atoms' charges, and gives any maximum of the density on a bond between two like atoms of a non-metal or metalloid to those atoms.", "The remaining notes are on the crystal's structure and ground state.", "Tb is calculated as trivalent, with its 4f electrons held in the core, so their moment and levels are left out. Its PAW file is pslibrary's, regenerated with an added f projector that was set by agreement with VASP.", "The gap in r²SCAN+rVV10 is usually too narrow, but the 4f levels that are left out, above all Pr's and Tb's, can really lie inside a wide gap, and make the real one narrower still."], "structure": {"cell": {"a": 7.131, "b": 4.117, "c": 7.266, "beta": 109.08}, "sites": [["Na", "1a", 0, 0, 0], ["Na", "1e", 0.5, 0.5, 0], ["Tb", "1f", 0, 0.5, 0.5], ["Y", "1g", 0.5, 0, 0.5], ["Se", "2m", 0.245, 0, 0.7337], ["Se", "2n", 0.2561, 0.5, 0.2666]], "relaxed_in": "r²SCAN+rVV10", "starting_structure": "a calculated one from the Alexandria database"}, "values": {"mean_charges_e": {"Na": 0.86, "Tb": 1.88, "Y": 1.97, "Se": -1.39}, "mean_basin_volumes_Å3": {"Na": 9.5, "Tb": 16.7, "Y": 15.1, "Se": 37.7}}, "ground_state": {"method": "r²SCAN+rVV10", "program": "our DFT code", "energy_above_hull_meV_per_atom": 0, "magnetic_order_without_4f_moments": "none"}, "run_times": {"this_property": ["Our DFT code, r²SCAN+rVV10 single point with Bader charges (8 atoms, 200 k-points): 50 s on 4 vCPUs (Intel Xeon)."]}}